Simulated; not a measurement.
{"formula": "YSc3O", "space_group": "P2_1/c", "property": "surface energy and work function", "of": {"face": "(0 0 1)", "termination": "Sc2O, with YSc at 1.05 Å beneath it as cut"}, "method": {"name": "r²SCAN on a slab", "program": "dft", "known_error": "In our r²SCAN tests on four faces of Fe and Ni, work functions were 0.25 to 1.0 eV too low, and Fe's mean surface energy matched measurement; other magnets' are untested."}, "notes": ["The slab was started in the crystal's magnetic order, and no other was tried at the face.", "The surface stress is rough: in our test on one face of a metal, it went from 0.8 to 1.9 N/m with the mesh and the thickness.", "The cut breaks 24.0 Sc–Sc (2.96 to 3.41 Å), 12.0 Y–Sc (3.37 to 3.45 Å), 8.0 Sc–O (2.23 to 2.27 Å) and 2.0 Y–Y (3.41 Å) bonds per nm², for the two new faces together.", "The slab is bare and stoichiometric. A learned potential (PET-OMat) chose its cut and starting positions, from which r²SCAN relaxed it. A reconstruction may have been missed, and no other thickness was tried."], "caution": "The crystal's structure or ground state is in some doubt; see the notes after the results.", "values": {"surface_energy_J_per_m2": 1.2, "work_function_eV": 2.89, "tensile_surface_stress_averaged_over_directions_N_per_m": 1.0, "outer_atoms_move_out_from_slab_middle_A": {"Sc": -0.04, "O": -0.17}}, "structure": {"cell": {"a": 8.691, "b": 5.747, "c": 8.462, "beta": 101.63}, "sites": [["Y", "4e", 0.0639, 0.1052, 0.1906], ["Sc", "4e", 0.2096, 0.5913, 0.0672], ["Sc", "4e", 0.3348, 0.0726, 0.9446], ["Sc", "4e", 0.4458, 0.5846, 0.8158], ["O", "4e", 0.4395, 0.7435, 0.0596]], "relaxed_in": "r²SCAN", "starting_structure": "a calculated one from the Alexandria database", "slab": {"atoms": 80, "thickness_A": 16.6, "surface_cell": {"a": 5.75, "b": 17.38, "gamma": 90.0}}}, "ground_state": {"method": "r²SCAN", "program": "dft", "energy_above_hull_meV_per_atom": 79, "magnetic_order": "antiferromagnetic"}, "notes_on_the_results": {"notes": ["Another cut of this face gives 1.39 J/m².", "The remaining notes are on the crystal's structure and ground state.", "DFT often gives a metal weak moments that the real one lacks, so this one's may not be real."]}, "run_times": {"this_property": ["The learned potential PET-OMat, first guess at the structure, which DFT may not use (40 atoms): 10 s on 4 vCPUs (AMD EPYC).", "The learned potential PET-OMat, screening and relaxations of candidate slabs, 5 runs: from 42 s (at most 96 atoms, 1 face) to 2.4 min (at most 140 atoms, 6 faces) on 16 vCPUs, summing to 7.6 min.", "r²SCAN relaxation in a fixed cell, 5 runs (spin-polarised, cell with vacuum): from 4.3 min (40 atoms, 35 k-points, 5 steps) to 15 min (80 atoms, 21 k-points, 7 steps) on 16 vCPUs (AMD EPYC), summing to 52 min.", "r²SCAN single point, 6 runs (spin-polarised): from 4.2 min (40 atoms, 280 k-points) to 21 min (80 atoms, 40 k-points, cell with vacuum) on 16 vCPUs, summing to 54 min.", "r²SCAN single point (40 atoms, 300 k-points, spin-polarised): 11 s on one H100 GPU.", "r²SCAN single point (80 atoms, 40 k-points, spin-polarised, cell with vacuum): 10 min on 32 vCPUs (AMD EPYC).", "Together these used 36 vCPU-hours and 11 s of an H100.", "These runs were for 5 cuts of its faces together."]}}